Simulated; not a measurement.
{"formula": "Sr3Ni2O6", "space_group": "R-3c", "property": "surface energy and band edges", "of": {"face": "(1 0 -1 1)", "terminations": ["O, with Sr at 0.53 Å beneath it as cut", "O, with Ni at 0.54 Å beneath it as cut"]}, "method": {"name": "r²SCAN+U (U = 2.4 eV on Ni) on a slab", "program": "dft"}, "notes": ["Those differ slightly, which adds to the error of any difference between the runs, and can by itself fail a check.", "The cut isn't flat, but goes round some atoms.", "The cut breaks 18.7 Sr–O (2.52 to 2.70 Å) and 11.7 Ni–O (1.90 to 2.14 Å) bonds per nm², for the two new faces together.", "The slab's two sides differ, so its energy and stress are their means, and any pair of numbers is in the order of the terminations.", "With a U, the d or f electrons at a face may have several states, and no other was sought.", "The slab is bare and stoichiometric. A learned potential (PET-OMat) chose its cut.", "The remaining notes are on the crystal's structure and ground state.", "In our tests on oxides of divalent Mn or Ni, the gap in r²SCAN with a U was mostly too narrow, by up to 1.8 eV.", "r²SCAN+U can choose the wrong magnetic order, or give one to a crystal that really has none."], "caution": "Some of these results are doubtful; see the notes after them.", "structure": {"cell": {"a": 9.486, "c": 10.777}, "sites": [["Sr", "18e", 0.3662, 0, 0.25], ["Ni", "6a", 0, 0, 0.25], ["Ni", "6b", 0, 0, 0], ["O", "36f", 0.0251, 0.1691, 0.3917]], "relaxed_in": "r²SCAN+U (U = 2.4 eV on Ni)", "starting_structure": "a guess, made by putting other elements into another crystal's structure, and relaxing or resizing it with learned potentials", "slab": {"atoms": 66, "thickness_A": 19.6, "surface_cell": {"a": 6.55, "b": 6.55, "gamma": 92.8}}}, "values": {"mean_surface_energy_J_per_m2": null, "ionisation_energy_eV": null, "electron_affinity_eV": null}, "ground_state": {"method": "r²SCAN+U", "program": "dft", "energy_above_hull_meV_per_atom": 0, "magnetic_order": "ferromagnetic", "kind_of_order_is_decided_in_this_method": false}, "notes_on_the_results": {"notes": ["As cut, the slab has an electric field inside, from a polar cut or from charge that passes between its sides, and it wasn't relaxed. Another termination of this face needn't have one. Such a field tilts a slab's levels, and makes its energy depend on its thickness. So its figures are unreliable, and none is given as a value.", "The remaining notes are on the crystal's structure and ground state.", "The magnetic order is undecided, since the lowest states are too close to rank with confidence.", "The gap depends on the order: in r²SCAN+U and on the same k-points, another state, with opposed spins and no net moment, has a gap that is 0.06 eV wider."], "on_the_method": {"known_error": "None applies, since it gives no value."}}, "run_times": {"this_property": ["The learned potential PET-OMat, first guess at the structure, which DFT may not use (22 atoms): 11 s on 4 vCPUs (AMD EPYC).", "The learned potential PET-OMat, screening and relaxations of candidate slabs, 4 runs: from 71 s (at most 96 atoms, 1 face) to 4.0 min (at most 96 atoms, 10 faces) on 16 vCPUs (AMD EPYC), summing to 8.7 min.", "r²SCAN+U single point, 10 runs (spin-polarised): from 32 s (44 atoms, 36 k-points) to 29 min (110 atoms, 12 k-points, cell with vacuum) on 16 vCPUs (AMD EPYC), summing to 59 min.", "r²SCAN+U single point, 3 runs (22 atoms, spin-polarised): from 22 s (4×4×4 k-mesh) to 35 s (72 k-points) on 4 vCPUs (AMD EPYC), summing to 88 s.", "r²SCAN+U single point, unfinished (110 atoms, 54 k-points, spin-polarised, cell with vacuum): 24 min on 32 vCPUs (AMD EPYC).", "r²SCAN+U single point (66 atoms, 16 k-points, spin-polarised, cell with vacuum): 33 min on 16 vCPUs (AMD EPYC).", "r²SCAN+U single point (66 atoms, 81 k-points, spin-polarised, cell with vacuum): 2.8 h on 32 vCPUs (AMD EPYC).", "r²SCAN+U relaxation in a fixed cell, 7 runs (spin-polarised): from 69 s (22 atoms, 72 k-points, 5 steps) to 14 min (132 atoms, 9 k-points, cell with vacuum, 7 steps) on 16 vCPUs (AMD EPYC), summing to 36 min.", "r²SCAN+U single point with band energies, 2 runs (12 k-points, spin-polarised, cell with vacuum): 12 min (110 atoms, bands at 17 k-points) and 17 min (132 atoms, bands at 14 k-points) on 16 vCPUs (AMD EPYC).", "r²SCAN+U single point with band energies (22 atoms, 32 k-points, bands at 1 k-point, spin-polarised): 13 s on 4 vCPUs (AMD EPYC).", "HSE06 single point (22 atoms, 32 k-points, spin-polarised): 51 s on 16 vCPUs (AMD EPYC).", "HSE06 single point, with its SCF unconverged (88 atoms, 4 k-points, spin-polarised, cell with vacuum): 26 min on 32 vCPUs (AMD EPYC).", "HSE06 single point, unfinished (88 atoms, 4 k-points, spin-polarised, cell with vacuum): 5.0 h on 32 vCPUs (AMD EPYC).", "HSE06 single point, unfinished (66 atoms, 4 k-points, spin-polarised, cell with vacuum): 10 h on 16 vCPUs (AMD EPYC).", "Together these used 481 vCPU-hours.", "These runs were for 4 cuts of its faces together."]}}